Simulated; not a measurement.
{"material": "amorphous SiO₂/largely crystalline HfO₂ with an oxide layer of 50% U and 50% Zr", "family": "dipole layers between amorphous silica and largely crystalline hafnia", "design": {"dopant": "U", "codopant": "Zr", "share": 50}, "added_cations_1e14_per_cm2": {"U": 3.63, "Zr": 3.63}, "method": "Learned potentials made this structure. NEP89 quenched the two films, and PET-MAD relaxed them, and then, with every mass set to 25 u, melted the middle of the stack at 5000 K, held it at 3200 K for 4.5 ps, cooled it to 1400 K in 9 ps and then to 100 K, and relaxed it. r²SCAN at 500 eV (PAW, Γ point, dipole correction) then relaxed it for up to 12 steps, towards 0.12 eV/Å. Atoms tagged 0 stayed where the potentials put them, and those tagged 2 moved as one body. The undoped stacks' and crystalline oxides' values were calculated beforehand in the DFT code, with the same PAW files. A threshold shift is the vacuum step of a blank, which is the same stack with a layer of HfO₂, less this stack's.", "check_against_measurements": "This method missed its check: for six elements, differences between mean shifts were 0.32 V off, where 0.25 was allowed and predicting no change gives 0.44. That supports a large change's direction, and not its size. The other quantities are unchecked. No measured shift was compared for U. No measured shift was compared for Zr.", "limits": "There is no silicon channel, gate metal or fixed charge, and the layer was put at the interface by hand. The potentials have no explicit long-range electrostatics. PET-MAD's energies favour large dipoles more than r²SCAN's do, so it probably exaggerates differences between layers. The slab's free faces can set its gap. The melt's height is fixed by an assumed volume for each oxide, which the added thickness mostly repeats.", "note": "This is one small glass. Its step scatters from glass to glass by 0.6 to 1.2 V, depending on the layer, so only the mean of many is a prediction. A state's shares are as the DFT code divides it among the atoms, and another division would give other shares.", "zero_of_the_shifts": "The blank only adds HfO₂ to HfO₂, which should shift nothing, yet its vacuum step lies 0.26 ± 0.05 V from that of the stack with no layer, for an unknown cause. So the zero of these shifts is unsure by about that much, and those from the blank were mostly more negative than the measured ones. This layer's mean shift is negative from the blank and positive from the stack with no layer, so the calculation doesn't show which way it moves a threshold.", "threshold_shift_of_all_cells_V": {"mean": -0.184, "standard_error": 0.067, "cells": 123, "mean_from_the_stack_with_no_layer": 0.084}, "r2SCAN": {"vacuum_step_hafnia_less_silica_eV": -0.726, "slab_gap_eV": 1.269, "highest_filled_state_shares": {"O": 0.96, "Si": 0.0, "Hf": 0.04, "Zr": 0.0, "U": 0.0}, "lowest_empty_state_shares": {"O": 0.11, "Si": 0.0, "Hf": 0.0, "Zr": 0.0, "U": 0.89}, "threshold_shift_V": -0.702, "largest_force_left_eV_per_angstrom": 0.097, "dopants": {"U": {"effective_coordination_number": 4.43, "oxygen_bond_angstrom": 2.011, "share_of_its_oxygens_on_Si": 0.26, "share_of_its_oxygens_on_Hf": 0.37}, "Zr": {"effective_coordination_number": 5.51, "oxygen_bond_angstrom": 2.071, "share_of_its_oxygens_on_Si": 0.14, "share_of_its_oxygens_on_Hf": 0.62}}, "Si_O_Si_bridges": 44, "oxygens_on_one_Si": 8, "O_O_bonds": 0}, "structure_from_the_learned_potentials": {"cell_angstrom": [10.5, 10.5, 30.0], "elements": "O Si Si Si O O O Si O O O Si Si O Si O Si Si Si O Si O O Si O O O Si Si O O O O O Si O O Si O O Si O O O O Si O O Si O O O O Si O Si O O O Si Si O O Si O O O O O O O O O O O O O O O Hf O O O Hf O O O Hf O O Hf O Hf O O O O Hf O O O Hf O O Hf O O Hf Hf Hf O O O Hf O Hf O O O O O Hf Hf Hf Hf O O O Hf Hf O O Hf O O O Hf Hf Hf O Hf O O O Zr U O O O O O O O O Zr Zr U U O O O O O O Zr O O O U O O O", "tags": "0011110000011011100100011010011000111010011111001101010011111000110111101221211111121212122121112112222112212112212122121212211112221222112122211111111111111111111111111111", "positions_angstrom": [[3.377, 3.662, 5.966], [4.443, 4.417, 6.95], [6.76, 6.165, 9.208], [3.956, 1.128, 13.262], [6.938, 8.504, 12.415], [1.758, 7.485, 12.037], [4.053, 10.207, 8.415], [3.452, 9.07, 7.412], [10.32, 10.194, 5.78], [0.429, 7.787, 7.063], [9.6, 4.135, 7.277], [6.123, 9.798, 11.937], [5.024, 0.131, 9.565], [0.727, 4.237, 5.322], [5.769, 3.059, 14.377], [4.118, 1.245, 10.275], [0.509, 8.23, 11.325], [1.226, 7.245, 8.411], [0.24, 4.218, 8.396], [2.009, 5.053, 12.888], [5.361, 7.169, 6.894], [0.87, 9.965, 8.234], [9.397, 2.346, 5.289], [8.003, 7.382, 11.896], [1.257, 1.366, 9.834], [4.699, 8.564, 6.508], [8.132, 2.442, 10.096], [9.644, 3.925, 5.691], [10.428, 0.563, 8.91], [0.594, 9.805, 11.661], [9.1, 0.086, 9.666], [4.219, 6.012, 6.827], [7.773, 5.666, 7.922], [6.551, 6.678, 5.902], [2.646, 1.846, 10.615], [6.367, 4.524, 13.83], [10.238, 3.867, 9.892], [0.819, 9.331, 6.734], [6.619, 7.552, 15.409], [2.749, 7.837, 8.25], [1.814, 3.294, 6.169], [7.626, 6.808, 10.416], [8.663, 9.25, 20.927], [4.998, 10.42, 12.908], [10.395, 9.445, 19.08], [2.811, 6.258, 12.121], [6.019, 4.172, 6.557], [0.948, 5.666, 8.507], [7.728, 0.897, 10.082], [6.476, 0.691, 9.07], [9.992, 1.498, 7.656], [7.888, 6.356, 13.132], [1.41, 1.772, 5.758], [4.095, 4.581, 9.972], [2.364, 9.515, 6.284], [7.235, 5.285, 6.412], [4.177, 6.708, 12.924], [3.101, 3.421, 10.655], [0.574, 7.858, 9.758], [9.274, 3.162, 10.999], [7.949, 4.775, 13.346], [4.112, 3.984, 8.475], [5.928, 7.349, 8.422], [10.37, 1.303, 6.075], [5.713, 5.1, 9.946], [10.072, 2.104, 11.934], [1.483, 3.366, 7.767], [7.252, 0.413, 11.549], [5.335, 9.407, 10.572], [8.44, 4.197, 11.913], [3.321, 5.869, 10.604], [8.346, 4.826, 5.296], [8.64, 1.406, 21.08], [3.425, 5.288, 22.894], [10.424, 0.036, 22.891], [8.544, 3.783, 20.383], [6.924, 7.815, 22.703], [5.117, 3.948, 20.801], [3.486, 4.103, 18.772], [3.411, 8.065, 20.536], [5.252, 6.64, 21.044], [1.667, 1.403, 21.038], [5.049, 3.343, 15.776], [10.425, 3.814, 24.279], [1.67, 9.161, 20.874], [8.673, 2.52, 24.651], [0.343, 6.888, 18.868], [1.674, 1.15, 23.173], [4.751, 2.542, 13.219], [5.174, 7.772, 24.659], [3.425, 3.812, 24.276], [3.228, 9.373, 18.935], [5.176, 1.149, 23.173], [1.24, 9.892, 14.436], [1.616, 6.612, 21.039], [6.888, 1.145, 19.137], [3.423, 2.561, 22.69], [0.222, 7.146, 16.869], [5.121, 1.385, 21.029], [1.678, 4.96, 24.71], [3.424, 0.034, 22.888], [8.674, 6.406, 23.191], [1.674, 2.52, 24.644], [6.578, 3.928, 18.773], [1.685, 5.376, 19.317], [8.675, 10.216, 24.707], [10.425, 5.29, 22.898], [8.722, 0.116, 19.471], [10.423, 9.069, 24.286], [1.593, 0.129, 19.383], [5.252, 9.114, 20.455], [5.174, 2.518, 24.645], [10.417, 2.565, 22.692], [8.547, 4.36, 18.353], [5.175, 4.959, 24.709], [10.424, 7.998, 20.587], [10.415, 7.816, 22.704], [8.672, 7.773, 24.665], [0.266, 6.277, 14.875], [6.923, 2.563, 22.691], [9.268, 8.451, 16.615], [8.674, 1.153, 23.176], [6.805, 2.68, 20.515], [5.177, 6.401, 23.187], [6.926, 3.812, 24.279], [7.41, 9.086, 18.671], [6.863, 6.599, 18.95], [3.311, 5.67, 15.088], [5.017, 0.136, 19.112], [3.424, 9.068, 24.282], [6.926, 5.288, 22.895], [1.676, 10.215, 24.704], [10.4, 2.838, 20.558], [5.173, 10.215, 24.705], [1.672, 7.773, 24.657], [8.676, 4.961, 24.711], [5.213, 5.428, 19.368], [3.436, 2.751, 20.595], [6.925, 9.067, 24.285], [1.74, 3.917, 20.749], [1.675, 6.402, 23.187], [6.925, 0.035, 22.891], [3.422, 7.813, 22.702], [8.739, 6.733, 21.039], [7.618, 7.65, 17.226], [4.985, 6.638, 14.89], [3.444, 6.574, 19.182], [7.029, 2.102, 14.516], [1.784, 0.442, 17.226], [5.036, 5.838, 16.958], [9.227, 0.48, 14.298], [4.83, 10.349, 17.137], [4.08, 8.49, 15.205], [0.296, 2.444, 14.548], [3.649, 4.332, 16.769], [8.859, 2.282, 15.254], [3.001, 9.839, 16.242], [1.161, 4.629, 14.811], [9.543, 7.815, 11.874], [8.745, 2.844, 17.121], [2.407, 3.347, 15.346], [0.01, 4.199, 18.972], [10.36, 1.422, 19.156], [8.937, 4.22, 14.482], [7.063, 7.928, 20.553], [3.372, 0.85, 14.708], [1.607, 5.258, 17.011], [3.412, 1.408, 19.117], [0.443, 0.67, 13.301], [8.828, 5.977, 17.19], [1.851, 8.199, 16.676], [2.603, 1.328, 12.239]]}, "structure_after_r2SCAN": {"cell_angstrom": [10.5, 10.5, 30.0], "elements": "O Si Si Si O O O Si O O O Si Si O Si O Si Si Si O Si O O Si O O O Si Si O O O O O Si O O Si O O Si O O O O Si O O Si O O O O Si O Si O O O Si Si O O Si O O O O O O O O O O O O O O O Hf O O O Hf O O O Hf O O Hf O Hf O O O O Hf O O O Hf O O Hf O O Hf Hf Hf O O O Hf O Hf O O O O O Hf Hf Hf Hf O O O Hf Hf O O Hf O O O Hf Hf Hf O Hf O O O Zr U O O O O O O O O Zr Zr U U O O O O O O Zr O O O U O O O", "tags": "0011110000011011100100011010011000111010011111001101010011111000110111101221211111121212122121112112222112212112212122121212211112221222112122211111111111111111111111111111", "positions_angstrom": [[3.377, 3.662, 5.966], [4.443, 4.417, 6.95], [6.769, 6.17, 9.194], [3.911, 1.005, 13.225], [7.097, 8.631, 12.333], [1.828, 7.581, 11.978], [4.053, 10.207, 8.415], [3.452, 9.07, 7.412], [10.32, 10.194, 5.78], [0.429, 7.787, 7.063], [9.6, 4.135, 7.277], [6.172, 9.859, 11.883], [5.06, 0.165, 9.512], [0.727, 4.237, 5.322], [5.801, 2.943, 14.342], [4.183, 1.314, 10.2], [0.494, 8.212, 11.312], [1.226, 7.245, 8.411], [0.24, 4.218, 8.396], [2.135, 5.143, 12.851], [5.361, 7.169, 6.894], [0.87, 9.965, 8.234], [9.397, 2.346, 5.289], [8.022, 7.388, 11.848], [1.279, 1.385, 9.808], [4.699, 8.564, 6.508], [8.124, 2.508, 9.997], [9.644, 3.925, 5.691], [10.428, 0.563, 8.91], [0.436, 9.804, 11.554], [9.075, 0.117, 9.644], [4.219, 6.012, 6.827], [7.773, 5.666, 7.922], [6.551, 6.678, 5.902], [2.686, 1.861, 10.552], [6.274, 4.448, 13.758], [10.257, 3.882, 9.899], [0.819, 9.331, 6.734], [6.83, 7.598, 15.32], [2.749, 7.837, 8.25], [1.814, 3.294, 6.169], [7.654, 6.85, 10.364], [8.887, 9.368, 20.782], [5.026, 10.354, 12.9], [10.625, 9.566, 18.964], [2.889, 6.363, 12.06], [6.019, 4.172, 6.557], [0.948, 5.666, 8.507], [7.718, 0.964, 10.003], [6.495, 0.711, 8.968], [9.992, 1.498, 7.656], [7.619, 6.348, 13.023], [1.41, 1.772, 5.758], [4.114, 4.594, 9.963], [2.364, 9.515, 6.284], [7.235, 5.285, 6.412], [4.266, 6.843, 12.834], [3.123, 3.444, 10.662], [0.537, 7.833, 9.748], [9.251, 3.173, 10.958], [7.848, 4.776, 13.269], [4.112, 3.984, 8.475], [5.928, 7.349, 8.422], [10.37, 1.303, 6.075], [5.736, 5.1, 9.946], [10.002, 2.077, 11.883], [1.483, 3.366, 7.767], [7.194, 0.563, 11.483], [5.382, 9.449, 10.527], [8.411, 4.215, 11.864], [3.36, 5.911, 10.556], [8.346, 4.826, 5.296], [8.886, 1.533, 20.931], [3.672, 5.403, 22.751], [10.671, 0.152, 22.748], [8.79, 3.924, 20.282], [7.171, 7.93, 22.561], [5.351, 4.065, 20.69], [3.715, 4.195, 18.668], [3.66, 8.151, 20.394], [5.487, 6.762, 20.891], [1.908, 1.538, 20.893], [5.177, 3.127, 15.805], [10.672, 3.929, 24.136], [1.961, 9.283, 20.685], [8.92, 2.635, 24.508], [0.626, 7.03, 18.696], [1.922, 1.266, 23.03], [4.708, 2.414, 13.274], [5.421, 7.888, 24.516], [3.672, 3.928, 24.133], [3.503, 9.439, 18.672], [5.423, 1.265, 23.03], [0.984, 9.695, 14.118], [1.874, 6.739, 20.882], [7.142, 1.296, 18.994], [3.67, 2.676, 22.547], [0.371, 7.258, 16.714], [5.386, 1.496, 20.872], [1.926, 5.075, 24.567], [3.672, 0.15, 22.745], [8.922, 6.521, 23.048], [1.921, 2.635, 24.501], [6.823, 4.05, 18.673], [1.924, 5.488, 19.183], [8.922, 10.332, 24.564], [10.672, 5.405, 22.755], [8.961, 0.243, 19.345], [10.671, 9.185, 24.143], [1.814, 0.268, 19.248], [5.46, 9.246, 20.344], [5.422, 2.634, 24.502], [10.664, 2.68, 22.549], [8.773, 4.542, 18.278], [5.422, 5.074, 24.566], [10.669, 8.116, 20.444], [10.663, 7.932, 22.562], [8.919, 7.889, 24.523], [0.411, 6.274, 14.799], [7.17, 2.678, 22.548], [9.472, 8.605, 16.526], [8.921, 1.268, 23.033], [7.061, 2.822, 20.4], [5.424, 6.517, 23.044], [7.173, 3.927, 24.136], [7.565, 9.248, 18.557], [7.068, 6.73, 18.795], [3.577, 5.601, 14.939], [5.335, 0.28, 19.05], [3.672, 9.183, 24.14], [7.174, 5.403, 22.753], [1.923, 10.33, 24.561], [10.648, 2.97, 20.432], [5.421, 10.33, 24.562], [1.919, 7.889, 24.515], [8.924, 5.076, 24.568], [5.447, 5.521, 19.242], [3.668, 2.865, 20.468], [7.172, 9.183, 24.142], [1.984, 4.046, 20.621], [1.922, 6.518, 23.044], [7.173, 0.15, 22.748], [3.67, 7.928, 22.559], [8.986, 6.853, 20.852], [7.806, 7.81, 17.107], [5.234, 6.646, 14.717], [3.698, 6.686, 19.003], [7.136, 2.089, 14.378], [2.004, 0.514, 17.141], [5.312, 5.781, 16.774], [9.348, 0.591, 14.382], [5.119, 10.563, 16.974], [4.366, 8.353, 15.291], [0.343, 2.66, 14.4], [3.885, 4.332, 16.661], [8.937, 2.438, 15.185], [3.341, 9.83, 16.395], [1.363, 4.642, 14.765], [9.604, 7.616, 11.925], [8.961, 3.027, 17.05], [2.578, 3.318, 15.27], [0.238, 4.349, 18.859], [10.61, 1.548, 19.027], [8.822, 4.368, 14.457], [7.303, 8.041, 20.43], [3.15, 0.605, 14.557], [1.837, 5.31, 16.858], [3.677, 1.48, 19.008], [0.46, 0.669, 13.225], [9.044, 6.148, 17.09], [1.977, 8.365, 16.412], [2.636, 1.257, 12.134]]}, "run_times": ["melt and quench of 2 cells with the learned potential PET-MAD, 64 runs (172 atoms): 4,223 to 6,069 s each on 4 vCPUs (AMD EPYC).", "r²SCAN relaxation, 127 runs (172 atoms): 439 to 5,403 s each on 16 vCPUs (AMD EPYC, Intel Xeon).", "HSE06 single point, 4 runs (172 atoms): 706 to 1,193 s each on 16 vCPUs (AMD EPYC, Intel Xeon)."]}